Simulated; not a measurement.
{"formula": "C9H16Cl2NO8Pr", "space_group": "P-1", "property": "band gap", "method": {"name": "HSE06, without phonons or spin–orbit coupling", "program": "our DFT code", "known_error": "In our tests on crystals other than halides to which it gave 4 to 6 eV, HSE06 missed 14 measured band gaps by 0.4 eV on average, nearly always too narrow, and 28 edges of absorption by as much, either way."}, "notes": ["Real 4f levels can lie within the gap, and absorb light below it.", "Coordinates of k are in the reciprocal axes of the conventional cell.", "The remaining notes are on the crystal's structure and ground state.", "Pr is calculated as trivalent, with its 4f electrons held in the core, so their moment and levels are left out. Its PAW file is pslibrary's, regenerated with an added f projector that was set by agreement with VASP.", "Pr's filled 4f level can really lie above the anions' bands, and narrow the gap greatly. Pr₂O₃'s measured optical gap is 3.9 eV (quoted by Boust et al., arXiv:2110.00400), while in our test HSE06 gave 5.3 with Pr's 4f shell frozen."], "structure": {"cell": {"a": 7.085, "b": 9.849, "c": 12.046, "alpha": 98.24, "beta": 104, "gamma": 110.04}, "sites": [["N", "2i", 0.1924, 0.4025, 0.298], ["H", "2i", 0.0485, 0.7844, 0.1252], ["H", "2i", 0.1507, 0.2198, 0.3715], ["H", "2i", 0.1376, 0.1249, 0.6584], ["H", "2i", 0.1597, 0.8639, 0.26], ["H", "2i", 0.1906, 0.3902, 0.125], ["H", "2i", 0.2124, 0.3687, 0.5719], ["H", "2i", 0.2134, 0.1198, 0.2158], ["H", "2i", 0.2329, 0.5907, 0.2335], ["H", "2i", 0.2556, 0.2851, 0.7426], ["H", "2i", 0.2865, 0.6404, 0.602], ["H", "2i", 0.303, 0.7549, 0.4297], ["H", "2i", 0.3197, 0.5674, -0.0067], ["H", "2i", 0.3194, 0.9592, 0.5992], ["H", "2i", 0.4419, 0.2829, 0.2406], ["H", "2i", 0.4926, 0.5664, 0.1028], ["H", "2i", 0.4608, 0.0431, 0.3603], ["Pr", "2i", 0.4816, 0.1094, 0.8694], ["C", "2i", 0.0874, 0.7897, 0.8744], ["C", "2i", 0.1497, 0.3118, 0.1787], ["C", "2i", 0.1848, 0.3379, 0.3894], ["C", "2i", 0.2195, 0.422, 0.4996], ["C", "2i", 0.2331, 0.5491, 0.3119], ["C", "2i", 0.2627, 0.5736, 0.5161], ["C", "2i", 0.2802, 0.2173, 0.1827], ["C", "2i", 0.2712, 0.6376, 0.4211], ["C", "2i", 0.3027, 0.1645, 0.0646], ["O", "2i", 0.156, 0.8887, 0.8225], ["O", "2i", 0.1844, 0.7667, 0.966], ["O", "2i", 0.1829, 0.8229, 0.188], ["O", "2i", 0.2317, 0.2018, 0.9738], ["O", "2i", 0.2747, 0.1925, 0.7152], ["O", "2i", 0.3861, 0.6085, 0.079], ["O", "2i", 0.4095, 0.083, 0.0638], ["O", "2i", 0.4166, 0.9478, 0.6669], ["Cl", "2i", 0.1974, 0.9955, 0.4268], ["Cl", "2i", 0.2607, 0.491, 0.8056]], "relaxed_in": "r²SCAN+rVV10", "starting_structure": "a measured one from the Crystallography Open Database"}, "values": {"band_gap_eV": 4.38, "gap_type": "direct", "valence_top_at": "Γ", "conduction_bottom_at": "Γ", "least_direct_gap_eV": 4.38}, "ground_state": {"method": "r²SCAN+rVV10", "program": "our DFT code", "energy_above_hull_meV_per_atom": 125, "band_gap_eV": 3.38, "magnetic_order_without_4f_moments": "none"}, "notes_on_the_results": {"notes": ["The conduction bands are as low at the zone-boundary point k = (0, 0.5, 0), to within 0.01 eV."]}, "run_times": {"this_property": ["Our DFT code, HSE06 single point with band energies (74 atoms, 8 k-points, bands at 4 k-points): 4.4 min on 32 vCPUs (AMD EPYC)."]}}